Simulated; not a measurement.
{"formula": "KOH·4H2O", "space_group": "P2_1/c", "property": "lattice thermal conductivity", "of": {"temperature_K": 600}, "method": {"name": "the phonons' Boltzmann equation with three-phonon, four-phonon and isotope scattering, and wave-like tunnelling between branches, on forces from r²SCAN+rVV10", "program": "The DFT code, phono3py 4.13 and FourPhonon 1.3, with our own scripts for the force constants", "known_error": "In our tests near 300 K, some in PBEsol, crystals that were too anharmonic for this method or had imaginary modes came out at 0.3 to 4 times the measured value."}, "notes": ["An element's sites are numbered in the order in which the structure lists them.", "Wavevectors q are in the reciprocal axes of the conventional cell.", "The remaining notes are on the crystal's structure and ground state.", "The gap in r²SCAN+rVV10 is typically 20 to 30% too narrow, by our tests."], "caution": "Some of these results are doubtful; see the notes after them.", "structure": {"cell": {"a": 6.83, "b": 10.943, "c": 7.088, "beta": 98.21}, "sites": [["K", "4e", 0.0836, 0.1566, 0.1485], ["O", "4e", 0.0506, 0.0775, 0.7773], ["O", "4e", 0.1575, 0.6633, 0.0562], ["O", "4e", 0.3415, 0.1836, 0.4778], ["O", "4e", 0.3735, 0.6353, 0.5143], ["O", "4e", 0.4301, -0.0008, 0.717], ["H", "4e", 0.0298, 0.6027, 0.8426], ["H", "4e", 0.1789, 0.0552, 0.7431], ["H", "4e", 0.2393, 0.7364, 0.0458], ["H", "4e", 0.2535, 0.5998, 0.1094], ["H", "4e", 0.3849, 0.12, 0.5757], ["H", "4e", 0.4471, 0.2451, 0.4866], ["H", "4e", 0.3928, 0.5871, 0.3983], ["H", "4e", 0.4388, 0.585, 0.6239], ["H", "4e", 0.4767, 0.0483, 0.344]], "relaxed_in": "r²SCAN+rVV10", "starting_structure": "a measured one from the Crystallography Open Database"}, "values": {"conductivity_W_per_m_K": null}, "ground_state": {"method": "r²SCAN+rVV10", "program": "dft", "energy_above_hull_meV_per_atom": 0, "magnetic_order": "none"}, "notes_on_the_results": {"notes": ["The conductivity isn't settled, since in displacements as large as thermal motion's at 600 K the cubic forces are 33.5% of the harmonic ones, and we trust force constants of the lattice at rest only up to 30%. The fitted force constants give no imaginary phonon.", "Its phonons' widths are on average 61.1% of their frequencies, counting none as over 100%, where we trust this perturbation theory only up to 8%. Without four-phonon scattering, whose calculated rates are unsure once they are so high, the mean width would be 17.8%. Much of the heat would pass by tunnelling between modes, which this method overestimates in a crystal of weakly bound layers, chains or molecules. The solution itself came to 3.09 W/(m K), as a mean over directions. That and the figures below may be far off, and count as no values. In our tests, crystals that were too anharmonic mostly came out at 0.4 to 0.9 times their measured conductivities, but CuI at 4 times. The force constants were fitted to the forces in 70 randomly displaced supercells, with Born charges found by perturbation theory with r²SCAN.", "By direction, the solution came to 2.99 W/(m K) along a, 3.31 along b and 2.86 along c, and its principal values are 2.58, 3.31 and 3.38. The lowest lies 36° from c. The lowest isn't settled, since much of it is tunnelling between modes, which this method overestimates across weakly bound layers or chains.", "The heat capacity is 3.10 MJ/(m³ K). In displacements as large as classical thermal motion's, the cubic forces are 34% of the harmonic ones. The strongest bonds set that figure, which says little of a loosely held atom. Over all the modes, most of which carry little heat, the phonons' widths are on average 61.1% of their frequencies, and would be 17.8% without four-phonon scattering. Four-phonon collisions make 52% of the scattering of those that carry the heat.", "Half of the heat is carried by phonons below 44 cm⁻¹, and nine tenths below 180, in a spectrum that reaches 3681 and whose widest gap runs from 1737 to 2909. Half is carried by free paths of over 0.59 nm, in modes that hold 0.68% of the heat capacity. Half is carried by phonons that are faster than 1.8 km/s, and half by those that live longer than 0.34 ps. These medians follow whichever modes still carry the heat, so more scattering can raise them.", "By frequency, in steps of 50 cm⁻¹ from zero, the shares of the heat are 59, 18, 11, 3, 2, 1 and 2%, with 3% above 350. By branch, counted from the lowest at each wavevector, the first 6 carry 24, 24, 8, 6, 3 and 2%, and the other 174 together 32%.", "These are the 8 modes with the largest shares of the heat on this mesh of 75 wavevectors, each with its number of equivalent wavevectors, its frequency, speed and lifetime, and their joint share: branch 2 at q = (1/5, 0, 0), ×2, 26 cm⁻¹, 2.6 km/s, 1.9 ps, 8.2%; branch 1 at q = (0, 0, 1/5), ×2, 20 cm⁻¹, 2.4 km/s, 1.3 ps, 4.8%; branch 2 at q = (0, 0, 1/5), ×2, 24 cm⁻¹, 2.5 km/s, 1.0 ps, 3.9%; branch 3 at q = (1/5, 0, 0), ×2, 36 cm⁻¹, 3.6 km/s, 0.45 ps, 3.8%; branch 1 at q = (1/5, 0, −1/5), ×2, 25 cm⁻¹, 2.0 km/s, 1.6 ps, 3.8%; branch 4 at q = (0, 0, 1/5), ×2, 49 cm⁻¹, 3.1 km/s, 0.52 ps, 3.1%; branch 1 at q = (1/5, 1/3, −1/5), ×4, 29 cm⁻¹, 2.0 km/s, 0.73 ps, 3.1%; branch 1 at q = (1/5, 1/3, 0), ×4, 22 cm⁻¹, 1.9 km/s, 0.53 ps, 2.3%. The modes nearest Γ also stand for the longer waves that the mesh misses, so their shares, and those of the lowest frequencies, depend on the mesh. The four-phonon rates are sampled at random, so the lifetime and share of a mode that is scattered mostly that way can be far off.", "It would be 3% higher without four-phonon scattering, the same with one isotope of each element, and the same by relaxation times, which treat every collision as resisting the flow. Tunnelling between modes gives 98% of it, or 3.0 W/(m K), which is left out of the shares of the heat above. In grains of 100 nm, whose walls scatter every phonon, it is 3.09 W/(m K), or 100% as much. That includes 3.0 W/(m K) of tunnelling, which was calculated again with the walls' scattering added to the modes' widths. Of the heat in those grains, tunnelling aside, half is carried below 44 cm⁻¹ and nine tenths below 183, and the lowest three branches carry 56%. Tunnelling isn't calculated again for the mean values without four-phonon scattering and with one isotope of each element, but is held at 3.0 W/(m K).", "By the fitted force constants, the lowest optical mode at Γ is 41 cm⁻¹, with 48% of its kinetic energy on O (22% on O2 and 10% on O4) and 47% on K; and the lowest mode of the waves that double the cell, at q = (0, 1/2, 0), is 25 cm⁻¹, moving the atoms mostly along a, with 56% of its kinetic energy on O (14% on O4 and 13% on O2) and 38% on K. Under 40 cm⁻¹ the fit can be off by tens of cm⁻¹, and can hide a weak instability. A mode can be low because its atoms are heavy, so these shares needn't show which atom is held most loosely.", "At 600 K its phonons are strongly damped. Heat then also shifts their frequencies, which is left out, and can change the value by a third or more. The widths and the four-phonon share may be too high, and the conductivity too low, since the crystal has stiff bonds, with phonons up to 3681 cm⁻¹, and where such bonds swing, as in a molecular ion, this method can overstate four-phonon scattering. Hydrogen's zero-point motion is large, and its effect on the force constants is left out. In our test, r²SCAN gave LiH 1.5 times its measured conductivity, and NaH 3 times a pressed pellet's.", "In its harmonic spectrum, by frozen waves, a mode at Γ or on the zone's boundary is too soft, beside the calculation's noise, to be sure of its frequency or that it's real.", "The remaining notes are on the crystal's structure and ground state.", "Its volume ends 6% smaller than in the measured structure from which it began. The calculation leaves out thermal and zero-point expansion."]}, "run_times": {"this_property": ["Drawing of randomly displaced supercells: 11 s on 4 vCPUs (Intel Xeon).", "r²SCAN+rVV10 single point, 74 runs: from 6 s (180 atoms, 2 k-points) to 89 s (300 atoms, 6 k-points) on 16 vCPUs, summing to 27 min.", "r²SCAN DFPT permittivity and Born charges with their ground state (60 atoms, 24 k-points, further k-points of its own for the field's response): 33 s on 16 vCPUs (Intel Xeon).", "phono3py and FourPhonon, phonon Boltzmann transport with three-phonon scattering and randomly sampled four-phonon processes, after a fit of force constants to given forces (60 atoms, 75 three-phonon q-points): 29 min on 32 vCPUs (AMD EPYC).", "Together these used 23 vCPU-hours."]}}